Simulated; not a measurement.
{"formula": "Ta3SeCl7", "space_group": "P3m1", "property": "refractive index and optical absorption", "method": {"name": "r²SCAN+rVV10 by independent particles, moved to HSE06's gap, without excitons, local fields, phonons or spin–orbit coupling", "program": "dft", "known_error": "In our tests on 54 crystals with direct gaps over 1.2 eV, it missed the refractive index measured below the gap by 3% on average, while Abbe numbers were about a quarter too high, and absorption near the edge was often only half the measured."}, "notes": ["Local fields would lower the index and the absorption most for light polarised perpendicular to its layers. In our tests on four layered semiconductors, that index less the one within the layers was 0.2 to 0.6 too high, so a large birefringence may be half the real one, and a small one many times too small or of the wrong sign.", "The onsets share the error of HSE06's gap. We have no test on such crystals, and in our tests on other compounds of early transition metals HSE06 was usually wider than the measured gap, mostly an edge of absorption, by 0.4 to 1.0 eV."], "caution": "The crystal's structure or ground state is in some doubt; see the notes after the results.", "structure": {"cell": {"a": 6.795, "c": 6.278}, "sites": [["Ta", "3d", 0.1385, 0.8615, 0], ["Se", "1a", 0, 0, 0.3041], ["Cl", "1b", "1/3", "2/3", 0.7842], ["Cl", "3d", 0.5002, 0.4998, 0.2094], ["Cl", "3d", 0.8317, 0.1683, 0.7506]], "relaxed_in": "r²SCAN+rVV10", "starting_structure": "a calculated one from the Alexandria database"}, "values": {"refractive_index_at_long_wavelengths": 2.47, "electronic_permittivity": 6.12, "refractive_index_at_589_nm": 2.21, "refractive_index_at_589_nm_by_polarisation": {"across c": 2.13, "along c": 2.41}, "birefringence_at_long_wavelengths": 0.363, "birefringence_at_589_nm": 0.286, "abbe_number": null, "onset_of_direct_absorption_at_1_per_μm_eV": 1.64, "onset_above_band_gap_eV": 0.0, "onset_of_direct_absorption_at_10_per_μm_eV": 1.8, "direct_absorption_at_589_nm_per_μm": 8.0, "efficiency_of_an_ideal_solar_cell_0.5_μm_thick_by_direct_absorption_percent": 27.0}, "ground_state": {"method": "r²SCAN+rVV10", "program": "dft", "energy_above_hull_meV_per_atom": 0, "magnetic_order": "none"}, "notes_on_the_results": {"notes": ["Every transition is moved up by 0.62 eV, which makes the least direct gap 1.64 eV, as in HSE06. That is also its band gap.", "The transition across r²SCAN+rVV10's least direct gap, at M, is weak: its Kane energy 2|p|²/m is 0.14 eV, as a mean over polarisations (0.21 across c and 0.00 along c). The first transition at that point whose mean Kane energy is 1 eV or more lies 2.79 eV higher.", "Some polarisation reaches 1 per μm at 1.64 eV, and each has done so by 2.46 eV. But they don't all reach it at once until 2.71 eV. By axis, it is first reached at 1.64 eV across c and 2.45 eV along c.", "Up to 9 eV, the mean ε₂, smoothed by 0.1 eV, has 7 peaks, of which the lowest in energy and the most prominent are 3.0 at 1.9 eV, 5.6 at 3.9 eV, 6.1 at 5.1 eV and 6.1 at 6.8 eV.", "Light of 589 nm lies above the direct gap, so the index there is the real part of a complex one, which we haven't tested and which can change fast with the wavelength. The mean index doesn't rise from 656 nm to 486, where it is 2.64 and 2.64, so it has no Abbe number.", "Sunlight (AM1.5G) offers 24.4 mA/cm² above the band gap of 1.64 eV, of which a film 500 nm thick on a mirror, with no reflection at its front, absorbs 21.9. With only the radiative loss of a perfect absorber with that gap, a film's efficiency would be 27.0%.", "The remaining notes are on the crystal's structure and ground state.", "At its size, the gap in r²SCAN+rVV10 is typically 20 to 40% too narrow, by our tests, and can be under half the real one."]}, "run_times": {"this_property": ["HSE06 single point with band energies (11 atoms, 80 k-points, bands at 5 k-points): 44 s on 16 vCPUs (Intel Xeon).", "r²SCAN+rVV10 single point with independent-particle optics (11 atoms, 80 k-points, 115 bands, k·p interpolation between the k-points): 73 s on 4 vCPUs (Intel Xeon).", "r²SCAN+rVV10 single point with independent-particle optics (11 atoms, 80 k-points, 1 k-point for the optics, 32 empty bands): 51 s on 4 vCPUs (Intel Xeon).", "Together these used 20 vCPU-minutes."]}}